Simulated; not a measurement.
{"fragment": "CH2CCHCCH", "formula": "C5H4", "face": "Mo(110)", "about": "Part of a network of reactions for the thermal atomic layer deposition of Mo on itself. The slab was cut from the crystal at rev-vdW-DF2's lattice (a = 3.149 Å), and is 6.7 Å thick, with its lowest 50% of atoms held. In rev-vdW-DF2's tests of this slab with Cl, CO and an adatom, a finer k-mesh than the energies' moved an energy of adsorption by up to 0.03 eV (1.5%), a wider cell (where the site was the same) by 0.02 eV (0.8%), and more held layers by 0.02 eV (0.9%), where the percentages are of those energies' mean size. ", "method": "Plane-wave PAW DFT. rev-vdW-DF2 made the structures and vibrations, from starts that learned potentials proposed, and r²SCAN+rVV10, optB88-vdW and RPBE are single points on those structures. optB88-vdW is close kin to rev-vdW-DF2, so their agreement shows little, and RPBE has no dispersion, so it binds large fragments too weakly. A star marks what is adsorbed. Each fragment is alone in its cell on a clean face, where a film that grows is crowded and rough. Energies are electronic, with no zero-point energy unless they say so. The slab is Mo64, with its lowest 32 atoms held, in a cell of 1.12 nm² by 22.5 Å, with a dipole correction. Its k-mesh is 2×2 shifted for structures and 3×3 for energies, which are extrapolated from a Gaussian smearing of 0.2 eV. Each energy had a search for lower electronic states. rev-vdW-DF2's also tested for a magnet, and the other methods have spin only where it found one. Free molecules and solids were relaxed in rev-vdW-DF2 too, in cells and meshes of their own, and each method has one cutoff for them and the slab. Atoms count as bonded within 1.22 times the sum of their covalent radii plus 0.1 Å, and hollows of different stacking aren't told apart. Wavenumbers are with the slab held still, so by the reduced mass the stretch of a bond to one of its atoms is too low, by up to about half where that atom is much the lighter.", "search": "The learned potential PET-MAD relaxed 112 starts, which were made by docking it at random sites. It then tried 96 changes to the lowest. Another learned potential relaxed 144 more starts. DFT relaxed 5 of the proposed structures.", "known_errors": ["Against 9 binding energies of H, O and small molecules on Ru, Rh and Ir, derived from measurements, the mean absolute error was 0.33 eV (29% of the mean size) in rev-vdW-DF2, 0.49 (43%) in r²SCAN+rVV10, 0.33 (29%) in optB88-vdW and 0.29 (25%) in RPBE. In rev-vdW-DF2, all of them were too strong. RPBE's error is mostly that of NH₃ and two alkanes, which it binds too weakly or not at all. In rev-vdW-DF2, 7 differences between them of over 0.2 eV (0.61 on average) were 25% off, and 100% had the right sign. So rev-vdW-DF2 missed our pass mark (0.2 eV and 25%, with differences under 50% off and 85% right in sign). Trends between faces are barely tested. No measured case had a halogen, a precursor or a large ligand, or was on Mo or a compound.", "A random 75 early fragments were searched again, about three times as hard and from another seed. In rev-vdW-DF2 that found a state over 0.1 eV lower (3% of a mean formation energy) in 6 of them, by at most 0.8 eV. The larger ones among them had had about 50 to 65 starts on PET-MAD, where later ones have 112."], "first_starts_that_became_something_else_on_PET-MAD": {"CH2C(CH)CHC*": 1, "CHCCHCCH* + H*": 1, "cyclo[CCH(CCH)CH2]*": 1}, "adsorption_energy_eV": {"reaction": "CH2CCHCCH(g) → CH2CCHCCH*", "rev-vdW-DF2": -6.0, "r²SCAN+rVV10": -6.51, "optB88-vdW": -5.69, "RPBE": -4.46, "range": "2.05 eV, 36% of their mean size (0.82 eV without RPBE)", "signs": "agree"}, "formation_energy_eV": {"reaction": "5 CH4(g) → CH2CCHCCH* + 8 H2(g)", "rev-vdW-DF2": 3.36, "r²SCAN+rVV10": 3.83, "optB88-vdW": 3.55, "RPBE": 5.19, "range": "1.83 eV, 46% of their mean size (0.47 eV without RPBE)", "signs": "agree"}, "desorption": {"about": "Whole, by detailed balance with an ideal gas, assuming that every collision sticks with no barrier, on 15 sites a nm². It may react sooner. The adsorbate's atoms vibrate harmonically on a rigid slab, with imaginary modes and those under 50 cm⁻¹ raised to that, which understates the entropy of what is loosely bound.", "°C": [200, 300, 400], "rev-vdW-DF2_zero_point_change_on_adsorbing_eV": -0.02, "free_energy_of_adsorption_at_10_Pa_eV": {"rev-vdW-DF2": [-4.51, -4.18, -3.86], "r²SCAN+rVV10": [-5.02, -4.69, -4.37], "optB88-vdW": [-4.19, -3.87, -3.54], "RPBE": [-2.96, -2.64, -2.32]}, "log10_rate_constant_per_s": {"rev-vdW-DF2": [-44.0, -32.8, -25.0], "r²SCAN+rVV10": [-49.4, -37.3, -28.8], "optB88-vdW": [-40.7, -30.0, -22.6], "RPBE": [-27.6, -19.2, -13.4], "range": [21.8, 18.1, 15.4], "range_without_RPBE": [8.7, 7.3, 6.2]}}, "in_rev-vdW-DF2": {"bonded": "C to 3 Mo (×3); C to 1 Mo; C to 2 Mo; H to 1 Mo", "bonds_to_the_slab_Å": {"C1–Mo(s)": [2.23, 2.24, 2.33], "C3–Mo(s)": [2.18, 2.23, 2.27], "C4–Mo(s)": [2.31], "C6–Mo(s)": [2.06, 2.33], "C7–Mo(s)": [2.33, 2.52, 2.56], "H8–Mo(s)": [2.04]}, "own_bonds_Å": {"C1–H2": 1.1, "C1–C3": 1.43, "C3–C4": 1.47, "C4–H5": 1.1, "C4–C6": 1.41, "C6–C7": 1.47, "C7–H8": 1.16, "C7–H9": 1.1}, "bader_charge_e": -1.96, "bader_charges_e": {"C1": -0.6, "H2": 0.07, "C3": -0.57, "C4": -0.08, "H5": 0.05, "C6": -0.44, "C7": -0.41, "H8": -0.03, "H9": 0.06}, "work_function_eV": {"clean": 4.84, "with_it": 4.35}, "d_band_centre_of_the_bonded_atoms_when_clean_eV": -0.21, "largest_move_of_a_slab_atom_Å": 0.19, "wavenumbers_cm-1": "185 229 270 329 340 380 396 421 484 512 539 581 731 778 841 876 939 986 1017 1176 1292 1358 1394 2287 2953 2971 3011", "poses_and_their_eV_above_it_on_the_structures_mesh": [["C to 3 Mo (×3); C to 1 Mo; C to 2 Mo; H to 1 Mo", 0.0], ["C to 3 Mo (×3); C to 1 Mo (×2)", 0.02], ["C to 3 Mo (×2); C to 1 Mo; C to 2 Mo (×2)", 0.05], ["C to 3 Mo (×2); C to 1 Mo; C to 2 Mo (×2); H to 1 Mo", 0.07], ["C to 3 Mo (×4); C to 1 Mo", 0.16]], "structure_Å": "C1 0.00 0.00 1.55; H2 -0.07 -0.49 2.54; C3 0.01 1.43 1.48; C4 -0.13 2.66 2.27; H5 0.50 2.88 3.14; C6 -1.10 3.52 1.73; C7 -1.55 4.92 1.86; H8 -0.68 5.66 2.07; H9 -2.28 5.15 2.65; Mo(s) -0.30 -1.80 0.10; Mo(s) -1.43 0.73 0.01; Mo(s) 1.57 0.59 0.06; Mo(s) 0.51 3.11 0.10; Mo(s) -2.30 3.32 0.06; Mo(s) -3.12 5.86 0.08; Mo(s) -0.38 5.81 0.05"}, "run_times": ["a search for a fragment's poses with the learned potential PET-MAD (73 atoms): 293 s on 16 vCPUs (AMD EPYC).", "relaxations with a learned potential, and not DFT (73 atoms): 22 s on one shared H100.", "rev-vdW-DF2 relaxation of a slab, 6 runs (64 to 73 atoms): 29 to 310 s each on 16 vCPUs (AMD EPYC, Intel Xeon).", "rev-vdW-DF2 single point on a slab, with a search for lower electronic states, 4 runs (64 to 73 atoms): 19 to 370 s each on 16 vCPUs (AMD EPYC).", "r²SCAN+rVV10 single point on a slab, with a search for lower electronic states, 2 runs (64 to 73 atoms): 123 to 163 s each on 16 vCPUs (AMD EPYC).", "optB88-vdW single point on a slab, with a search for lower electronic states, 2 runs (64 to 73 atoms): 37 to 40 s each on 16 vCPUs (AMD EPYC).", "RPBE single point on a slab, with a search for lower electronic states, 2 runs (64 to 73 atoms): 32 to 52 s each on 16 vCPUs (AMD EPYC).", "rev-vdW-DF2 force constants of an adsorbate by finite differences in the DFT code, 2 runs (73 atoms): 271 to 390 s each on 16 vCPUs (AMD EPYC)."]}